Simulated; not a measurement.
{"formula": "ZnAs2", "space_group": "P4_32_12", "property": "point defect", "of": {"defect": "P on As's site", "site": ["As", "8b", 0.004, 0.9796, 0.8736]}, "method": {"name": "HSE06 supercell at one k-point, with the atoms held where r²SCAN left them after a search in PBEsol, and corrected for its size", "program": "VASP 6.6.1, with our DFT code for the band gap and the permittivities, and pydefect 0.10.1 for the correction"}, "notes": ["VASP then ran HSE06 on one of the defect's structures and on the perfect cell, with the atoms held. Those are the states that were stable in r²SCAN or might become so, and the hybrid hasn't tested any other charge. The valence-band top is the perfect cell's highest level, moved by r²SCAN's step from its k-point to the true top, and the gap of 1.7 eV is HSE06's by our DFT code.", "An electron that might trap itself beside it wasn't sought. Only the nearest neighbours are listed, so longer bonds may be left out.", "The remaining notes are on the crystal's structure and ground state.", "The gap in r²SCAN is typically 20 to 30% too narrow, by our tests."], "caution": "Some of these results are doubtful; see the notes after them.", "structure": {"cell": {"a": 5.378, "c": 19.338}, "sites": [["Zn", "8b", 0.14, 0.3498, 0.1983], ["As", "8b", 0.004, 0.9796, 0.8736], ["As", "8b", 0.1728, 0.6886, 0.4455]], "relaxed_in": "r²SCAN", "starting_structure": "a guess, made by putting other elements into another crystal's structure, and relaxing or resizing it with learned potentials"}, "values": {"host_band_gap_eV": 1.73, "stable_charges": [0], "transition_levels": []}, "ground_state": {"method": "r²SCAN", "program": "our DFT code", "energy_above_hull_meV_per_atom": 0, "magnetic_order": "none"}, "notes_on_the_results": {"notes": ["Charges from +2 to −2 were calculated, in a supercell of 96 atoms whose images lie 10.8 Å apart. There, at one mean-value k-point, away from Γ, VASP relaxed 16 defect structures with PBEsol, and then, with r²SCAN, the best at each charge that the defect held. A relaxation stops, often at its first step in the second functional, once it is predicted to gain under 4 meV more in the first or 8 meV in the second, and that gain is counted. One that runs out of steps may have up to 50 meV left. The size correction (after Kumagai and Oba) uses a static permittivity of 11.2 to 12.0 by axis. Of two sites it is on the one that is lowest at a charge of 0, by 0.02 eV in PBEsol. Its other charges were started only there, and on another site its levels may differ.", "The defect is neutral at every Fermi level, with no level found in the gap. No positive state was found to be stable in the gap. No negative state was found to be stable in the gap.", "Counting from the valence-band top, the study from r²SCAN's energies, in the same gap, has no level in the gap.", "At a charge of 0, it has 2 As at 2.31 to 2.36 Å and 2 Zn at 2.39 Å, where As had 2 As at 2.40 to 2.45 Å and 2 Zn at 2.47 Å.", "Another form of this crystal is 4 meV per atom lower, so this one may be unstable to a distortion that this supercell can't hold."], "on_the_method": {"known_error": "This sort of defect wasn't checked systematically, but donors' levels deeper than 0.1 eV were 0.3 eV from measured ones on average, and anion vacancies' 0.5 eV."}}, "run_times": {"this_property": ["Our DFT code, r²SCAN single point (24 atoms, 18 k-points): 18 s on 4 vCPUs (AMD EPYC).", "Our DFT code, HSE06 single point with band energies (24 atoms, 36 k-points, bands at 2 k-points): 3.9 min on 32 vCPUs (AMD EPYC).", "Our DFT code, r²SCAN single point with band energies (24 atoms, 36 k-points, bands at 4 k-points): 36 s on 4 vCPUs (AMD EPYC).", "Our DFT code, r²SCAN DFPT Γ-point phonons, permittivity and Born charges with their ground state (24 atoms, 50 k-points, 144-point k-mesh for the density and further k-points of its own for the field's response): 5.0 min on 16 vCPUs (AMD EPYC).", "pydefect, finite-size charge corrections, 12 runs: 2 to 3 s each on 4 vCPUs (AMD EPYC), summing to 29 s.", "Its runs, timed or not, include those on the perfect crystal, and the semilocal search for the defect's structures."]}}